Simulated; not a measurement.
{"formula": "ZnAl2", "space_group": "I4/mmm", "property": "plasma frequency and Fermi velocity", "method": {"name": "r²SCAN", "program": "The DFT code and BoltzTraP2 26.3.1", "known_error": "In our tests on 28 metals, its plasma frequencies missed the measured ones by 13% in the median and were mostly too high, most of all in the magnets Fe and FeSn, at 1.7 and 2.6 times the measured."}, "notes": ["BoltzTraP2 interpolated the bands from 2511 irreducible k-points. The sums over the Fermi surface are at 300 K, without spin–orbit coupling. The plasma frequency is Drude's, unscreened. All electrons are taken to have one mean free path λ, which isn't calculated. Correlations that make electrons heavier are left out."], "structure": {"cell": {"a": 2.819, "c": 11.691}, "sites": [["Zn", "2a", 0, 0, 0], ["Al", "4e", 0, 0, 0.336]], "relaxed_in": "r²SCAN", "starting_structure": "a calculated one from the Alexandria database"}, "values": {"plasma_frequency_eV": 11.74, "rms_fermi_velocity_1e5_m_per_s": 15.3, "resistivity_times_mean_free_path_1e-16_ohm_m2": 5.7, "lowest_plasma_frequency_eV": 11.39, "highest_plasma_frequency_eV": 11.91, "resistivity_times_mean_free_path_along_best_axis_1e-16_ohm_m2": 5.6, "resistivity_times_mean_free_path_along_worst_axis_1e-16_ohm_m2": 5.91}, "ground_state": {"method": "r²SCAN", "program": "dft", "energy_above_hull_meV_per_atom": 31, "magnetic_order": "none"}, "notes_on_the_results": {"notes": ["The plasma frequency is 11.91 eV in the ab plane and 11.39 along c, with a root mean square of 11.74. On their own k-mesh, these sums have 0.35 states per eV and atom at the Fermi level.", "The resistivity times λ is 5.60 × 10⁻¹⁶ Ω m² in the ab plane and 5.91 along c, with a harmonic mean of 5.70."]}, "run_times": {"this_property": ["r²SCAN single point with band energies, 6 runs (3 atoms, 1,125 k-points): from 6 s (bands at 387 k-points) to 12 s (bands at 918 k-points) on 4 vCPUs (AMD EPYC), summing to 51 s.", "r²SCAN single point with band energies (3 atoms, 1,125 k-points, bands at 2,511 k-points): 8 s on 16 vCPUs (AMD EPYC).", "BoltzTraP2, band interpolation and Boltzmann transport, 4 runs (3 atoms, 4 bands): from 8 s (157 irreducible k-points) to 42 s (2,511 irreducible k-points) on 4 vCPUs (Intel Xeon), summing to 71 s.", "Together these used 10 vCPU-minutes."]}}